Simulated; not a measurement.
{"formula": "Fr2AgAlF6", "space_group": "Fm-3m", "property": "band gap under pressure", "method": {"name": "r²SCAN, from cells of slightly less and more volume with the shape and atoms relaxed, at 0 K", "program": "dft", "known_error": "In our tests of r²SCAN on nine mostly stiff crystals without moments, the gap's dE/d ln V was on average 1.0 eV from the measured one and its dE/dP 7 meV per GPa, though a soft crystal's error per GPa can be many times that."}, "notes": ["The slopes leave out spin–orbit coupling, which can change them.", "The remaining notes are on the crystal's structure and ground state.", "Nearly all the compounds of Fr from which the hull is built are copies of like elements' compounds, so a missing competing phase is likelier than usual.", "r²SCAN puts Cu's and Ag's filled d levels too high, so such a compound's gap is typically 1 to 2 eV too narrow, and can close."], "caution": "Some of these results are doubtful; see the notes after them.", "structure": {"cell": {"a": 8.813}, "sites": [["Fr", "8c", 0.25, 0.25, 0.25], ["Ag", "4a", 0, 0, 0], ["Al", "4b", 0.5, 0.5, 0.5], ["F", "24e", 0.2918, 0, 0]], "relaxed_in": "r²SCAN", "starting_structure": "a guess, made by putting other elements into another crystal's structure, with its cell estimated from like compounds, by learned potentials and a fit to DFT's volumes"}, "values": {"gap_slope_with_pressure_meV_per_GPa": 19.0, "gap_slope_with_log_volume_eV": -0.96, "least_direct_gap_slope_with_log_volume_eV": -0.96, "hydrostatic_bulk_modulus_GPa": 50.4}, "ground_state": {"method": "r²SCAN", "program": "dft", "energy_above_hull_meV_per_atom": 0, "band_gap_eV": 4.03, "band_gap_with_spin_orbit_eV": 3.95, "magnetic_order": "none"}, "notes_on_the_results": {"notes": ["With 2% less and more volume (steps of 0.02 in ln V), and the shape and atoms relaxed, the pressure changes by +1.07 and −0.95 GPa, which is a bulk modulus of 50.4 GPa.", "The r²SCAN gap changes by +20 meV when squeezed and by −18 meV when stretched, so dE/d ln V is −0.96 eV and dE/dP is 19.0 meV per GPa.", "The gap stays direct, so the least direct gap has nearly the same slope.", "A slope of under 1 eV in the volume is within the method's error, so even its sign is unsure."]}, "run_times": {"this_property": ["r²SCAN relaxation in a fixed cell, 3 runs (10 atoms, 6×6×6 k-mesh): from 23 s (2 steps) to 33 s (3 steps) on 4 vCPUs (Intel Xeon), summing to 88 s.", "r²SCAN single point with band energies, 3 runs (10 atoms, 4×4×4 k-mesh, bands at 22 k-points): 8 to 9 s each on 4 vCPUs (Intel Xeon), summing to 25 s.", "Together these used 7.5 vCPU-minutes."]}}